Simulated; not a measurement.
{"formula": "MnFeAl2", "space_group": "I4/mmm", "property": "orbital make-up of the electronic states", "method": {"name": "r²SCAN, with Löwdin's projections of the states", "program": "our DFT code", "known_error": "In our tests on 61 crystals, our DFT code and VASP agreed within 0.05 eV on a centre and 1 point on a share nine times in ten, but another choice of orbitals often changes a share by 10 to 60% of itself, and typically moves a centre by 0.1 eV, or by 0.3 for an early metal's d and 0.7 for a metal's p."}, "notes": ["Our DFT code projects the states on free atoms' orbitals, made orthogonal by Löwdin's method, and our own script averages over energy, so counts and shares are approximate.", "A shell's centre is the mean energy of the middle 80% of its filled states, over all its element's atoms, and its marks are the means around their 10% and 90% points. Its count includes its share of the bonds, so a formally empty shell has one too.", "Energies are from the Fermi level, and states are counted down to −12 eV, or −17 for Al 3p. A shell may have gaps between its marks, so its centre is a mean and needn't be a level. Weight in a distant band can pull a mark far out, and the centre too.", "Densities of states are of both spins, and are converged to about 5%, except beside narrow peaks and in dips. Those at the Fermi level are averaged over about 0.1 eV, so beside a steep edge they take in its tail.", "The rest of the states lies in shells that aren't named, such as most elements' outer s, or in no orbital, as between the atoms. Most metals' empty p shells aren't projected on, so their neighbours' counts and shares take in part of that weight.", "The remaining notes are on the crystal's structure and ground state.", "r²SCAN can give a metal moments that are too large, or that the real one lacks, and can choose the wrong order."], "caution": "The crystal's structure or ground state is in some doubt; see the notes after the results.", "structure": {"cell": {"a": 3.808, "c": 7.378}, "sites": [["Mn", "2a", 0, 0, 0], ["Fe", "2b", 0, 0, 0.5], ["Al", "4d", 0, 0.5, 0.25]], "relaxed_in": "r²SCAN", "starting_structure": "a calculated one from the Alexandria database"}, "values": {"filled_shells": {"Mn 3d": {"electrons_per_atom": 5.8, "centre_eV": -2.46, "lower_mark_eV": -4.4, "upper_mark_eV": -0.8}, "Fe 3d": {"electrons_per_atom": 6.8, "centre_eV": -2.48, "lower_mark_eV": -4.3, "upper_mark_eV": -0.7}, "Al 3p": {"electrons_per_atom": 2.5, "centre_eV": -3.86, "lower_mark_eV": -7.8, "upper_mark_eV": -0.9}}, "states_at_the_fermi_level_per_eV_per_atom": 0.47, "mean_states_per_eV_per_atom_in_ranges_from_the_fermi_level": {"−1.5 to 0 eV": 0.7, "−0.3 to 0 eV": 0.65, "0 to 0.3 eV": 0.39, "0 to 1.5 eV": 0.56}, "shares_at_the_fermi_level_percent": {"Fe 3d": 39, "Mn 3d": 27, "Al 3p": 26, "the rest": 9}, "states_at_the_fermi_level_per_eV_per_atom_of_its_element": {"Mn 3d": 0.5, "Fe 3d": 0.74, "Al 3p": 0.24}}, "ground_state": {"method": "r²SCAN", "program": "our DFT code", "energy_above_hull_meV_per_atom": 0, "magnetic_order": "antiferromagnetic"}, "notes_on_the_results": {"notes": ["Within 1.5 eV of the Fermi level the density of states, per eV and atom and averaged over about 0.1 eV, is highest (1.17) at +1.35 eV. Within 1.5 eV of the Fermi level it is lowest (0.24) at +0.40 eV.", "The remaining notes are on the crystal's structure and ground state.", "The crystal's relaxation began in space group Fm-3m with 4 atoms in the primitive cell, and didn't keep that symmetry.", "Against the structure on which the magnetic orders were first compared, the lowest one's relaxation strains the crystal by up to 18.7%."]}, "run_times": {"this_property": ["Our DFT code, r²SCAN single point with density of states (8 atoms, 405 k-points, 2,601-point k-mesh for the density of states, spin-polarised): 15 s on 16 vCPUs (AMD EPYC)."]}}